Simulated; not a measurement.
{"formula": "MoP", "space_group": "P-6m2", "property": "core-level shift in X-ray photoemission", "of": {"line": "Mo 3d", "reference": "molybdenum, in space group 229"}, "method": {"name": "r²SCAN without spin–orbit coupling, with a core electron lifted to the Fermi level on one atom in a supercell of 54 atoms, and the valence electrons relaxed (ΔSCF). Our own script subtracts the reference crystal's result", "program": "VASP 6.6.1", "known_error": "In our tests on 43 lines of metals it missed the measured shifts by 0.3 eV on average, and Pd's and Pt's in intermetallics were about 0.6 too high."}, "notes": ["A positive shift is a higher binding energy than the reference's. The initial-state part is from the level's depth in the ground state, and the screening part is positive where the hole is screened less well than in the reference. Satellites, vibrations and surfaces are left out.", "The level's depth is from the crystal's own cell, and the screening part from two runs of the supercell with the same settings, with the hole and without. There the hole's atom is a species of its own, and the others may have softer PAW files.", "The reference was calculated at its measured structure."], "structure": {"cell": {"a": 3.235, "c": 3.182}, "sites": [["Mo", "1a", 0, 0, 0], ["P", "1d", "1/3", "2/3", 0.5]], "relaxed_in": "r²SCAN", "starting_structure": "a measured one from the Crystallography Open Database"}, "values": {"binding_energy_from_the_fermi_level_eV": 227.8, "binding_energy_shift_eV": -0.1, "initial_state_part_eV": 0.03, "screening_part_eV": -0.13, "counted_from": "the Fermi level", "reference_counted_from": "the Fermi level"}, "ground_state": {"method": "r²SCAN", "program": "our DFT code", "energy_above_hull_meV_per_atom": 0, "magnetic_order": "none"}, "run_times": {"this_property": ["VASP, r²SCAN ground state with its core levels, 2 runs: 26 s (1 atom, 24×24×24 k-mesh) and 90 s (2 atoms, 21×21×21 k-mesh) on 16 vCPUs.", "VASP, r²SCAN ΔSCF core-level binding energy from a ground state and a core-hole run, 2 runs (4×4×4 k-mesh): 4.3 min (27 atoms) and 17 min (54 atoms) on 16 vCPUs (AMD EPYC).", "Together these used 6.1 vCPU-hours.", "Its runs, timed or not, include those on its reference."]}}